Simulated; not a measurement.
{"formula": "TaSi2", "space_group": "P6_422", "property": "relaxed structure and ground state", "method": {"name": "RPBE", "program": "dft", "in_general": "The crystal is relaxed with density functional theory in a plane-wave PAW code, using RPBE, a GGA functional, with spin. DFT starts from a learned potential's guess (PET-MAD or PET-OMat) where that lies near the starting structure, and from the starting structure too where the guess goes far. A few collinear magnetic orders are tried wherever a moment survives, and the relaxation keeps the starting symmetry unless such an order lowers it. All this is at 0 K, for perfectly ordered crystals, without zero-point energy, spin–orbit coupling, a Hubbard U or long-range dispersion forces."}, "values": {"volume_Å3_per_atom": 14.87, "density_g_per_cm3": 8.83, "formation_energy_eV_per_atom": -0.447, "band_gap_eV": 0.0, "magnetic_order": "none"}, "structure": {"cell": {"a": 4.829, "c": 6.625}, "sites": [["Ta", "3c", 0.5, 0, 0], ["Si", "6i", 0.1588, 0.3176, 0]], "relaxed_in": "RPBE", "starting_structure": "a measured one from the Crystallography Open Database", "before_relaxation": {"space_group": "P6_422", "cell": {"a": 4.784, "c": 6.57}, "sites": [["Ta", "3c", 0.5, 0, 0], ["Si", "6i", 0.159, 0.318, 0]]}}, "measured": ["Measured at an unlisted temperature: a = 4.784 Å and c = 6.570 Å (Materials Research Society Symposia Proceedings 646 N4.3.1, 2001; COD 1532207). The relaxed volume is 2.7% larger. In the measured cell, the relaxed fractional coordinates put every atom within 0.01 Å of its measured place."], "notes_on_the_results": {"notes": ["Relaxed TaSi₂: space group P6_422, 9 atoms in the primitive cell, 14.87 Å³ per atom, 8.83 g/cm³", "Neighbours: Ta has 10 Si (4 at 2.63, 4 at 2.76 and 2 at 2.85 Å) and 4 Ta at 3.27 Å. Si has 5 Si (2 at 2.58, 1 at 2.66 and 2 at 2.86 Å) and 5 Ta (2 at 2.63, 2 at 2.76 and 1 at 2.85 Å).", "Formation energy: −0.447 eV per atom, from bcc Ta (space group Im-3m) and Si (space group Fd-3m).", "Magnetism: no moments. No lower state came from starting with parallel spins.", "Band gap (RPBE): none, so it is a metal. The density of states at the Fermi level, averaged over about 0.1 eV, is 0.36 per eV per atom."]}, "run_times": {"this_calculation": ["RPBE single point, 5 runs (9 atoms): from 4 s (384 k-points, light settings) to 8 s (800 k-points) on 4 vCPUs (AMD EPYC), summing to 31 s.", "RPBE relaxation (9 atoms, 384 k-points, 6 steps): 9 s on 4 vCPUs (AMD EPYC).", "RPBE single point with band energies (9 atoms, 384 k-points, bands at 152 k-points): 13 s on 4 vCPUs (AMD EPYC).", "Together these used 3.5 vCPU-minutes."]}}